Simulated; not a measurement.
{"formula": "PrRu2B2", "space_group": "Fddd", "property": "Bader charges", "method": {"name": "r²SCAN, with Bader's analysis of the density", "program": "our DFT code", "known_error": "In our tests on ten compounds of lanthanides with 4f in the core, our DFT code's charge on the lanthanide was 0.03 to 0.08 e higher than VASP's, and no other element's differed by more."}, "notes": ["A Bader charge is not an oxidation state: in a salt it's usually smaller, and in an alloy it also counts how the atoms share the space.", "Our own script averages the atoms' charges, and gives any maximum of the density on a bond between two like atoms of a non-metal or metalloid to those atoms.", "Electrons between the atoms, as in an electride, count as an atom's unless the density has a maximum there.", "The remaining notes are on the crystal's structure and ground state.", "Pr is calculated as trivalent, with its 4f electrons held in the core, so their moment and levels are left out. Its PAW file is pslibrary's, regenerated with an added f projector that was set by agreement with VASP."], "structure": {"origin_choice": 2, "cell": {"a": 6.499, "b": 9.167, "c": 10.031}, "sites": [["Pr", "8a", 0.125, 0.125, 0.125], ["Ru", "16g", 0.125, 0.125, 0.4886], ["B", "16f", 0.125, 0.4444, 0.125]], "relaxed_in": "r²SCAN", "starting_structure": "a calculated one from the Materials Project"}, "values": {"mean_charges_e": {"Pr": 1.64, "Ru": -0.46, "B": -0.36}, "mean_basin_volumes_Å3": {"Pr": 19.4, "Ru": 17.6, "B": 10.0}}, "ground_state": {"method": "r²SCAN", "program": "our DFT code", "energy_above_hull_meV_per_atom": 0, "magnetic_order_without_4f_moments": "none"}, "run_times": {"this_property": ["Our DFT code, r²SCAN single point with Bader charges (10 atoms, 576 k-points): 53 s on 4 vCPUs (AMD EPYC)."]}}